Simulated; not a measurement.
{"formula": "RbYSnCl6", "space_group": "P312", "property": "spin–orbit splittings at the band edges", "method": {"name": "r²SCAN with spin–orbit coupling", "program": "dft", "known_error": "In our tests on 11 semiconductors with no atom heavier than tellurium, r²SCAN's split-off energies were typically 5% under the measured ones (in Carrier and Wei, arXiv:cond-mat/0403409), while its gaps are usually too narrow, and its spin splittings have had only one test against measurement (Sakano et al., arXiv:1205.3005)."}, "notes": ["The bands, and so the gap, were made self-consistent with spin–orbit coupling, with no atom moved.", "Coordinates of k are in the reciprocal axes of the conventional cell.", "The remaining notes are on the crystal's structure and ground state.", "The gap of a halide in r²SCAN+rVV10 is typically 25 to 35% too narrow, by our tests.", "With spin–orbit coupling a gap in r²SCAN+rVV10 is usually too narrow, so it needn't be nearer the real one than the gap without."], "values": {"r²SCAN_gap_without_the_coupling_eV": 4.23, "r²SCAN_gap_with_the_coupling_eV": 4.01, "valence_top_at": "near k = (0.67, −0.33, 0.23)", "conduction_bottom_at": "near k = (0.67, −0.33, 0.23)", "valence_spin_splitting_meV": 15, "conduction_spin_splitting_meV": 300}, "structure": {"cell": {"a": 7.216, "c": 6.638}, "sites": [["Rb", "1a", 0, 0, 0], ["Y", "1d", "1/3", "2/3", 0.5], ["Sn", "1f", "2/3", "1/3", 0.5], ["Cl", "6l", 0.0198, 0.3829, 0.2711]], "relaxed_in": "r²SCAN+rVV10", "starting_structure": "a calculated one from the Alexandria database"}, "ground_state": {"method": "r²SCAN+rVV10", "program": "dft", "energy_above_hull_meV_per_atom": 53, "magnetic_order": "none"}, "notes_on_the_results": {"notes": ["Without the coupling, the conduction edge at A has three levels within 266 meV. With it, the second pair of levels there lies 388 meV higher than the first, and the third 420 meV higher. The closest fit to one threefold level has a split-off energy of 300 meV. That doesn't count as a value, since the fit misses one of the levels by 49 meV.", "Without the coupling, the valence edge isn't a threefold level that lies clear of the other bands, so it gets no split-off energy.", "Spins at the valence edge: the band's two branches lie 15 meV apart, with their spins along [0 0 1]. The edge is a valley away from the k-points at which time reversal makes them meet, so it has no linear coefficient.", "Spins at the conduction edge: the next level's spin isn't opposed to the edge's. The edge and the nearest level with an opposed spin lie 304 meV apart, with their spins along [0 0 1]. The edge is a valley away from the k-points at which time reversal makes them meet, so it has no linear coefficient. Of such points the band comes nearest to the edge at A, 88 meV higher, near which its branches part by 2αk, with α of 0.06 eV Å across [0 0 1] and under 0.05 along it."]}, "run_times": {"this_property": ["r²SCAN single point, 2 runs (9 atoms): 10 s (4×4×4 k-mesh) and 17 s (150 k-points) on 4 vCPUs (Intel Xeon).", "r²SCAN single point with band energies, 2 runs (9 atoms, 4×4×4 k-mesh): 14 s (bands at 17 k-points) and 21 s (bands at 49 k-points) on 4 vCPUs (Intel Xeon).", "r²SCAN+SOC single point with band energies (9 atoms, 4×4×4 k-mesh, with a search for the band edges over many further k-points): 15 s on 16 vCPUs (AMD EPYC).", "Together these used 8.1 vCPU-minutes."]}}